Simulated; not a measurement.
{"subject": "A step of wet etching: the Ge–Ge bond of Ge(SiH₃)₂(OH)–GeH₃, attacked in water by HF, with 3 further water molecules", "context": "The cluster is a free molecule that stands for one site of SiGe, with no lattice to hold it. The etchant is met in dilute HF. Clusters and etchants are crossed systematically, so this needn't be a workable etch, and one step's rate isn't a film's etch rate.", "cluster_smiles": "[OH][Ge:1]([SiH3])([SiH3])[GeH3:2]", "etchant_smiles": "[FH:3]", "numbered_atoms": "1 is the centre, 2 leaves it, and 3 or an atom like it attacks. Protons on N, O, S and halogens are free to move, so the names are of the starting forms.", "total_charge": 0, "method": {"search": "A learned potential (OrbMol-v2), with a correction for the solvent that we fitted to DFT, searched at random for the complexes, intermediates and saddles, with protons passing directly or by way of the other molecules. It kept only paths on which the named etchant breaks the named bond, though a water may bind the centre too, and which leave the cluster's other bonds whole. So an attack by another of the molecules, on another bond or on a capping group may be faster. Most of that search ran on a quicker network that we taught to copy the potential, which then refined the lowest. All structures are closed shells, so no path by way of radicals, or of the solid's own electrons and holes, was searched.", "structures_and_vibrations": "B3LYP-D4 in PySCF, in a C-PCM continuum of water with SMD's radii (but at least 2 Å for metals), then converged the lowest candidates, followed each saddle downhill to both its ends by relaxations in short steps, and gave the vibrations, by differences of its forces. Its basis is def2-SVP on H to F, and def2-TZVP on heavier atoms without the main groups' f functions, with diffuse functions on N, chalcogens and halogens. Every structure, vibration and energy here is from DFT or beyond. ", "energies": "Final energies are single points by PySCF, in the def2-TZVPD basis with density fitting, in SMD's continuum of water at 25 °C, with SMD18's radii for Br and I and at least 2 Å for each metal. Elements past Kr have def2's scalar-relativistic core potentials, and there is no other relativity, no spin–orbit coupling and no counterpoise correction. The second continuum is C-PCM, with 1.2 times the van der Waals radii (1.32 Å for H, and at least 2.4 Å for metals) and no surface tensions. The values in a vacuum are on the same structures. There most ions with two or more negative charges don't bind their last electrons, which only the basis holds in. CCSD(T) is a composite estimate of its basis limit in a vacuum, with ωB97M-V's solvation energy added: Hartree–Fock in quadruple zeta, MP2's correlation extrapolated from triple and quadruple zeta (both by PySCF), and Psi4's DLPNO-CCSD(T) less its local MP2 in triple zeta, with its normal cut-offs, but for a tight one on pairs and looser ones on triples. The bases are jun-cc-pV(n+d)Z for H, B to F and Al to Cl, cc-pwCVnZ for the d block, and aug-cc-pwCVnZ less its highest diffuse shell for the heavier p block, with core potentials from Cu on. The d block's outer cores and the heavier p block's d shells are correlated, and other cores are frozen. On 14 small reactions of ours, the local approximation was 0.014 eV (0.6% of their mean size) from canonical CCSD(T) on average, and at most 0.04 eV (3%), and bound every complex a little too weakly.", "charges_and_bond_orders": "Charges, Wiberg's bond orders (both in intrinsic atomic orbitals) and frontier levels are ωB97M-V's in SMD. Atoms are numbered by their lines in that point's own structure, and angles are in degrees.", "free_energies": "A free energy adds to each method's energy the zero-point and thermal terms of a rigid rotor and harmonic oscillator, with Grimme's free-rotor entropy for soft modes, at 1 mol/L. Each state is the lowest arrangement that was found for it, with no symmetry number or entropy of conformers, so values are for one bond. Changes of conformer and of hydrogen bonds, the moves of protons away from an intermediate's centre or within the reactants' and products' complexes, and a metal's uptake of water are all taken to be fast.", "barriers_and_rates": "The barrier is the largest rise in free energy along the path, from the separate reactants, their complex, or any intermediate that is reached before that rise's top. B3LYP-D4, with estimated thermal terms, judges which minima off the path are so reached. But where such a minimum seemed deep enough to raise the barrier, and its way in lay within about 30 kJ/mol of that top, ωB97M-V at 25 °C settles it for all methods. Every method's barrier is along the path that is lowest by ωB97M-V, which needn't be its own lowest. Rates are Eyring's, with no tunnelling or recrossing. The continuum is that of pure water at 25 °C at every temperature, which is a rough stand-in for a hot or concentrated bath, and its own entropy is counted in the energy. Bringing molecules together costs a gas's entropy here, so a barrier from the separate reactants probably grows too fast with temperature, by roughly 15 kJ/mol in 100 K, and these rates give no reliable activation energy."}, "known_errors": "These calculations missed their check against measurements, in every method. On 31 measured rates of molecules in water, ωB97M-V's barriers are 13 kJ/mol (17%) off on average, which is over a hundredfold in rate. It orders 49 of 53 clearly different pairs of molecules' rates rightly, but its differences are about as far off as the measured ones are large. Against 19 etch rates of Si, Ge and their compounds, each taken as one site's barrier, it's 27 kJ/mol (30%) off, and orders only 16 of 21 clear pairs rightly, so it doesn't predict selectivities. Its 22 activation energies are 30 kJ/mol (51%) too low on average. No molecule tested an oxidation, fluoride's attack on Si, or any bond of Si or Ge but Si–O, and nothing tested HfO₂, ZrO₂, a low-k film or any III–V compound but AlN. For bonds of Ge, ωB97M-V rightly makes SiGe slower than Si in TMAH, but with a barrier 40 kJ/mol (46%) too high. That of Ge in H₂O₂ is 57 (83%) too high, which wrongly makes it slower than Si there, though it really etches far faster. In our own tests, three new searches in place of the one, with an earlier and less thorough way of following them up, moved 102 barriers by 4 kJ/mol (6%) on average, 13 of them by over 10, and by at most 26. Converging and vibrating the structures again in a triple-zeta basis on every atom moved 21 smaller cases' barriers by 1.2 kJ/mol (1.4%) on average, and by at most 4. The forces leave out the grid's response. Adding it, on a finer grid, moved 34 structures' free energies by 0.3 kJ/mol on average (0.4% of a typical barrier), and by at most 3.", "separate_reactants": {"about": "The zero of every level is the cluster alone at 1 mol/L, and the etchant together with its waters at 1 mol/L, each in the continuum.", "cluster": {"centre": "Ge2", "centre's_charge": 0.37, "centre's_neighbours": [{"atoms": "Ge2–Ge5", "group": "GeH₃, which leaves", "length_ang": 2.45, "bond_order": 0.95, "charge": 0.27}, {"atoms": "Ge2–O1", "group": "OH", "length_ang": 1.852, "bond_order": 0.73, "charge": -0.89, "hydrogen_bonds_accepted": 0, "angle_from_the_leaving_atom": 108}, {"atoms": "Ge2–Si3", "group": "SiH₃", "length_ang": 2.397, "bond_order": 0.97, "charge": 0.44, "angle_from_the_leaving_atom": 113}, {"atoms": "Ge2–Si4", "group": "SiH₃", "length_ang": 2.404, "bond_order": 0.96, "charge": 0.42, "angle_from_the_leaving_atom": 113}], "highest_filled_eV": -9.115, "lowest_empty_eV": 0.834}, "etchant_with_its_waters": {"molecules": "HF + 3 H₂O", "highest_filled_eV": -11.694}}, "mechanism": "direct: no adduct of the new group was found to lie on the path", "lowest_path_found": [{"point": "the reactants' complex", "molecules": "Ge₂Si₂H₁₀O + HF + 3 H₂O", "free_energy_at_25_C_kJ_per_mol": {"ωB97M-V": 18.0, "PBE0-D3(BJ)": 13.0, "r²SCAN-D4": 14.6, "LC-ωPBE-D3(BJ)": 15.9, "ωB97M-V in C-PCM": 22.6}, "energy_without_thermal_terms_by_ωB97M-V_kJ_per_mol": -37.0, "centre": "Ge2", "centre's_charge": 0.34, "centre's_neighbours": [{"atoms": "Ge2–Ge5", "group": "GeH₃, which leaves", "length_ang": 2.446, "bond_order": 0.97, "charge": 0.29}, {"atoms": "Ge2–O1", "group": "OH", "length_ang": 1.879, "bond_order": 0.67, "charge": -0.78, "hydrogen_bonds_accepted": 1, "angle_from_the_leaving_atom": 105}, {"atoms": "Ge2–Si3", "group": "SiH₃", "length_ang": 2.397, "bond_order": 0.97, "charge": 0.45, "angle_from_the_leaving_atom": 114}, {"atoms": "Ge2–Si4", "group": "SiH₃", "length_ang": 2.404, "bond_order": 0.96, "charge": 0.43, "angle_from_the_leaving_atom": 114}]}, {"point": "saddle 1", "what": "Between the two ends of its descents, Ge2–F6 forms, Ge2–Ge5 breaks, H10 moves from O1 to O9, H20 moves from F6 to O8, H25 moves from O9 to Ge5 and H26 moves from O8 to O1.", "unstable_mode_per_cm": "659i", "that_mode_mostly_changes": ["O1–H10", "O9–H10"], "free_energy_at_25_C_kJ_per_mol": {"ωB97M-V": 138.3, "PBE0-D3(BJ)": 139.1, "r²SCAN-D4": 131.8, "LC-ωPBE-D3(BJ)": 154.0, "ωB97M-V in C-PCM": 144.3}, "energy_without_thermal_terms_by_ωB97M-V_kJ_per_mol": 88.8, "centre": "Ge2", "centre's_charge": 0.84, "centre's_neighbours": [{"atoms": "Ge2–Ge5", "group": "GeH₃, which leaves", "length_ang": 3.475, "bond_order": 0.13, "charge": -0.36}, {"atoms": "Ge2–O1", "group": "OH", "length_ang": 1.874, "bond_order": 0.65, "charge": -0.75, "hydrogen_bonds_accepted": 1, "angle_from_the_leaving_atom": 95}, {"atoms": "Ge2–Si3", "group": "SiH₃", "length_ang": 2.404, "bond_order": 0.94, "charge": 0.46, "angle_from_the_leaving_atom": 76}, {"atoms": "Ge2–Si4", "group": "SiH₃", "length_ang": 2.403, "bond_order": 0.94, "charge": 0.44, "angle_from_the_leaving_atom": 73}, {"atoms": "Ge2–F6", "group": "F", "length_ang": 1.836, "bond_order": 0.56, "charge": -0.62, "hydrogen_bonds_accepted": 0, "angle_from_the_leaving_atom": 170}], "other_changing_bonds": [{"atoms": "O1–H10", "length_ang": 1.225, "bond_order": 0.4}, {"atoms": "O9–H10", "length_ang": 1.195, "bond_order": 0.43}]}, {"point": "the products' complex", "molecules": "GeSi₂H₇OF + GeH₄ + 3 H₂O", "free_energy_at_25_C_kJ_per_mol": {"ωB97M-V": 5.9, "PBE0-D3(BJ)": 23.0, "r²SCAN-D4": 13.3, "LC-ωPBE-D3(BJ)": 11.1, "ωB97M-V in C-PCM": 11.6}, "energy_without_thermal_terms_by_ωB97M-V_kJ_per_mol": -41.2, "centre": "Ge2", "centre's_charge": 0.89, "centre's_neighbours": [{"atoms": "Ge2–Ge5", "group": "GeH₄, which leaves", "length_ang": 4.346, "bond_order": 0, "charge": 0.38}, {"atoms": "Ge2–O1", "group": "OH", "length_ang": 1.81, "bond_order": 0.79, "charge": -0.85, "hydrogen_bonds_accepted": 1}, {"atoms": "Ge2–Si3", "group": "SiH₃", "length_ang": 2.406, "bond_order": 0.94, "charge": 0.43}, {"atoms": "Ge2–Si4", "group": "SiH₃", "length_ang": 2.412, "bond_order": 0.94, "charge": 0.41}, {"atoms": "Ge2–F6", "group": "F", "length_ang": 1.824, "bond_order": 0.57, "charge": -0.61, "hydrogen_bonds_accepted": 0}]}], "barrier": {"at_25_C_kJ_per_mol": {"ωB97M-V": 138.3, "PBE0-D3(BJ)": 139.1, "r²SCAN-D4": 131.8, "LC-ωPBE-D3(BJ)": 154.0, "ωB97M-V in C-PCM": 144.3}, "range_over_the_methods_kJ_per_mol": 22.2, "that_range_as_percent_of_ωB97M-V's_barrier": 16, "by_ωB97M-V_it_runs": "from the separate reactants to saddle 1", "its_parts_by_ωB97M-V_kJ_per_mol": {"energy_in_a_vacuum": 136.2, "the_continuum": -47.4, "zero_point_energy": -2.5, "thermal_enthalpy": 0.3, "minus_T_times_entropy": 51.7}, "the_same_rise_by_the_structures'_B3LYP-D4_kJ_per_mol": 144.7}, "rates": [{"celsius": 25, "barrier_by_ωB97M-V_kJ_per_mol": 138.3, "log10_of_the_rate_per_second_with_1_mol_per_L_of_etchant": {"ωB97M-V": -11.4, "PBE0-D3(BJ)": -11.6, "r²SCAN-D4": -10.3, "LC-ωPBE-D3(BJ)": -14.2, "ωB97M-V in C-PCM": -12.5}, "log10_of_the_dilute_rate_constant_from_the_separate_reactants_by_ωB97M-V_L_per_mol_s": -11.4}, {"celsius": 80, "barrier_by_ωB97M-V_kJ_per_mol": 148.1, "log10_of_the_rate_per_second_with_1_mol_per_L_of_etchant": {"ωB97M-V": -9.0, "PBE0-D3(BJ)": -9.2, "r²SCAN-D4": -8.1, "LC-ωPBE-D3(BJ)": -11.4, "ωB97M-V in C-PCM": -9.9}}], "another_path": {"mechanism": "direct: no adduct of the new group was found to lie on the path", "points": ["the reactants' complex", {"point": "saddle 2", "what": "Between the two ends of its descents, Ge2–F6 forms, Ge2–Ge5 breaks, H24 moves from O9 to O8 and H25 moves from F6 to O9.", "unstable_mode_per_cm": "46i", "that_mode_mostly_changes": ["Ge2–Ge5"], "free_energy_at_25_C_kJ_per_mol": {"ωB97M-V": 140.3, "PBE0-D3(BJ)": 142.4, "r²SCAN-D4": 135.1, "LC-ωPBE-D3(BJ)": 158.4, "ωB97M-V in C-PCM": 151.2}, "energy_without_thermal_terms_by_ωB97M-V_kJ_per_mol": 85.5, "centre": "Ge2", "centre's_charge": 0.87, "centre's_neighbours": [{"atoms": "Ge2–Ge5", "group": "GeH₃, which leaves", "length_ang": 3.661, "bond_order": 0.07, "charge": -0.4}, {"atoms": "Ge2–O1", "group": "OH", "length_ang": 1.844, "bond_order": 0.69, "charge": -0.81, "hydrogen_bonds_accepted": 1, "angle_from_the_leaving_atom": 67}, {"atoms": "Ge2–Si3", "group": "SiH₃", "length_ang": 2.409, "bond_order": 0.94, "charge": 0.45, "angle_from_the_leaving_atom": 95}, {"atoms": "Ge2–Si4", "group": "SiH₃", "length_ang": 2.409, "bond_order": 0.93, "charge": 0.43, "angle_from_the_leaving_atom": 73}, {"atoms": "Ge2–F6", "group": "F", "length_ang": 1.833, "bond_order": 0.57, "charge": -0.58, "hydrogen_bonds_accepted": 1, "angle_from_the_leaving_atom": 157}], "other_changing_bonds": [{"atoms": "O8–H24", "length_ang": 1.023, "bond_order": 0.66}, {"atoms": "O9–H24", "length_ang": 1.568, "bond_order": 0.17}]}, {"point": "intermediate 1", "what": "an intermediate with the bond broken and a new group on the centre", "molecules": "GeSi₂H₇OF + GeH₃⁻ + H₃O⁺ + 2 H₂O", "free_energy_at_25_C_kJ_per_mol": {"ωB97M-V": 136.0, "PBE0-D3(BJ)": 136.3, "r²SCAN-D4": 127.1, "LC-ωPBE-D3(BJ)": 159.5, "ωB97M-V in C-PCM": 148.6}, "energy_without_thermal_terms_by_ωB97M-V_kJ_per_mol": 75.5, "centre": "Ge2", "centre's_charge": 0.81, "centre's_neighbours": [{"atoms": "Ge2–Ge5", "group": "GeH₃, which leaves", "length_ang": 3.599, "bond_order": 0.11, "charge": -0.25}, {"atoms": "Ge2–O1", "group": "OH", "length_ang": 1.85, "bond_order": 0.69, "charge": -0.8, "hydrogen_bonds_accepted": 1, "angle_from_the_leaving_atom": 73}, {"atoms": "Ge2–Si3", "group": "SiH₃", "length_ang": 2.405, "bond_order": 0.94, "charge": 0.43, "angle_from_the_leaving_atom": 82}, {"atoms": "Ge2–Si4", "group": "SiH₃", "length_ang": 2.4, "bond_order": 0.94, "charge": 0.46, "angle_from_the_leaving_atom": 92}, {"atoms": "Ge2–F6", "group": "F", "length_ang": 1.882, "bond_order": 0.49, "charge": -0.6, "hydrogen_bonds_accepted": 1, "angle_from_the_leaving_atom": 161}]}, {"point": "saddle 3", "what": "Between the two ends of its descents, H10 moves from O1 to Ge5 and H24 moves from O8 to O1.", "unstable_mode_per_cm": "602i", "that_mode_mostly_changes": ["O8–H24", "O1–H24"], "free_energy_at_25_C_kJ_per_mol": {"ωB97M-V": 133.9, "PBE0-D3(BJ)": 133.0, "r²SCAN-D4": 123.8, "LC-ωPBE-D3(BJ)": 149.3, "ωB97M-V in C-PCM": 138.3}, "energy_without_thermal_terms_by_ωB97M-V_kJ_per_mol": 92.7, "note": "By ωB97M-V, with the thermal terms, it lies under a neighbouring minimum, and so is no barrier from that side.", "centre": "Ge2", "centre's_charge": 0.86, "centre's_neighbours": [{"atoms": "Ge2–Ge5", "group": "GeH₃, which leaves", "length_ang": 4.179, "bond_order": 0, "charge": -0.32}, {"atoms": "Ge2–O1", "group": "OH₂", "length_ang": 1.846, "bond_order": 0.7, "charge": -0.73, "hydrogen_bonds_accepted": 0, "angle_from_the_leaving_atom": 46}, {"atoms": "Ge2–Si3", "group": "SiH₃", "length_ang": 2.405, "bond_order": 0.94, "charge": 0.47, "angle_from_the_leaving_atom": 150}, {"atoms": "Ge2–Si4", "group": "SiH₃", "length_ang": 2.412, "bond_order": 0.94, "charge": 0.46, "angle_from_the_leaving_atom": 67}, {"atoms": "Ge2–F6", "group": "F", "length_ang": 1.828, "bond_order": 0.57, "charge": -0.58, "hydrogen_bonds_accepted": 1, "angle_from_the_leaving_atom": 91}], "other_changing_bonds": [{"atoms": "O1–H10", "length_ang": 1.045, "bond_order": 0.63}, {"atoms": "O1–H24", "length_ang": 1.191, "bond_order": 0.44}, {"atoms": "O8–H24", "length_ang": 1.225, "bond_order": 0.4}]}, "the products' complex"], "barrier_at_25_C_kJ_per_mol": {"ωB97M-V": 140.3, "PBE0-D3(BJ)": 142.4, "r²SCAN-D4": 135.1, "LC-ωPBE-D3(BJ)": 159.5, "ωB97M-V in C-PCM": 151.2}}, "net_reaction": {"about": "That bond's reaction with the neutral reagent, between separate molecules in the continuum with no explicit water, each at 1 mol/L but for water, which is pure. Against eight measured equilibria, ωB97M-V's net reactions are 28 kJ/mol (109%) too favourable for the four in which HF replaces a borate's OH, and 6 (47%) off on average for the rest. Against the NBS tables (Wagman et al., J. Phys. Chem. Ref. Data 11, Suppl. 2, 1982), ωB97M-V in SMD hydrates a lone HF 14 kJ/mol (43%) too weakly, and a water 4 kJ/mol (16%) too strongly, which by itself makes the side with HF too high.", "smiles": "F + [OH][Ge]([SiH3])([SiH3])[GeH3] >> [GeH4] + [OH][Ge]([F])([SiH3])[SiH3]", "free_energy_at_25_C_kJ_per_mol": {"ωB97M-V": -40.1, "PBE0-D3(BJ)": -23.9, "r²SCAN-D4": -39.2, "LC-ωPBE-D3(BJ)": -33.3, "CCSD(T)": -28.7, "ωB97M-V in C-PCM": -41.6}, "energy_without_thermal_terms_by_ωB97M-V_kJ_per_mol": -31.0}, "other_saddles_or_held_points": {"about": "These are the structures' own B3LYP-D4 energies, with no thermal terms, above the reactants' complex. None is on the paths above.", "list": [{"between": ["the reactants' complex", "an adduct"], "is_a_saddle": true, "energy_kJ_per_mol": 39.3, "changing_bonds_ang": ["O–H 1.20", "Ge–O 2.72", "F–H 1.34", "O–H 1.22", "O–H 1.07"]}, {"between": ["an adduct", "a side reaction's product"], "is_a_saddle": true, "energy_kJ_per_mol": 39.7, "changing_bonds_ang": ["O–Ge 2.72", "F–H 1.34", "O–H 1.20", "O–H 1.22", "O–H 1.07"]}, {"between": ["the reactants' complex", "a side reaction's product"], "is_a_saddle": true, "energy_kJ_per_mol": 51.3, "changing_bonds_ang": ["O–Ge 2.08", "Ge–F 2.48"]}, {"between": ["intermediate 1", "an adduct"], "is_a_saddle": true, "energy_kJ_per_mol": 136.2, "changing_bonds_ang": ["O–H 1.21", "Ge–Ge 3.48", "O–H 1.21"]}, {"between": ["the products' complex", "an adduct"], "is_a_saddle": true, "energy_kJ_per_mol": 137.5, "changing_bonds_ang": ["O–H 1.22", "Ge–Ge 3.53", "Ge–H 2.34", "O–H 1.21"]}, {"between": ["an intermediate with the bond broken and a new group on the centre", "a side reaction's product"], "is_a_saddle": true, "energy_kJ_per_mol": 137.9, "changing_bonds_ang": ["Ge–Ge 3.37", "Ge–F 1.84"]}, {"between": ["the products' complex", "an intermediate with the bond broken and a new group on the centre"], "is_a_saddle": true, "energy_kJ_per_mol": 138.9, "changing_bonds_ang": ["O–H 1.27", "Ge–H 2.23", "O–H 1.15", "O–H 1.03"]}]}, "starts_in_the_search": 9019, "series": ["Ge(OH)–GeH₃, with SiH₃ or GeH₃ on the centre, in which what changes is the number of GeH₃ groups on the centre", "Ge(SiH₃)₂(OH)–GeH₃ with each etchant"], "structures_ang": {"the separate cluster": ["O 1.771 1.108 -0.641", "Ge 0.287 0.141 -0.099", "Si 0.921 -2.104 -0.653", "Si 0.048 0.493 2.266", "Ge -1.637 0.952 -1.382", "H 1.632 2.059 -0.512", "H 2.165 -2.480 0.067", "H -0.170 -3.029 -0.253", "H 1.152 -2.228 -2.116", "H 1.267 0.031 2.982", "H -0.153 1.938 2.547", "H -1.126 -0.265 2.771", "H -2.907 0.175 -0.982", "H -1.387 0.758 -2.891", "H -1.862 2.452 -1.104"], "the reactants' complex": ["O -0.882 -0.664 0.927", "Ge 0.333 0.751 1.152", "Si 1.339 0.204 3.257", "Si 1.842 0.664 -0.718", "Ge -1.063 2.759 1.190", "F -0.050 -2.848 0.556", "O -1.030 -0.877 -3.157", "O -2.552 -0.062 -1.053", "O 0.561 -2.835 -2.082", "H -0.421 -1.857 0.733", "H 2.369 1.225 3.580", "H 0.303 0.195 4.321", "H 1.979 -1.134 3.183", "H 2.484 -0.673 -0.803", "H 1.114 0.940 -1.982", "H 2.891 1.699 -0.523", "H -0.169 3.996 1.398", "H -2.084 2.665 2.341", "H -1.817 2.896 -0.147", "H 0.378 -2.871 -1.115", "H -2.020 -0.318 -1.852", "H -0.442 -0.147 -3.405", "H -1.543 -0.457 0.202", "H -2.589 0.908 -1.074", "H 1.498 -2.593 -2.147", "H -0.428 -1.568 -2.781"], "saddle 1": ["O -0.467 -0.777 1.463", "Ge -1.178 -1.081 -0.244", "Si -0.497 -3.298 -0.878", "Si -1.370 1.012 -1.410", "Ge 1.812 -0.559 -1.938", "F -2.888 -1.367 0.357", "O 0.895 2.671 1.745", "O -1.462 1.400 2.570", "O 1.757 0.157 1.323", "H 0.683 -0.354 1.443", "H 0.950 -3.486 -0.634", "H -1.284 -4.230 -0.030", "H -0.834 -3.507 -2.304", "H -0.505 2.009 -0.741", "H -0.984 0.825 -2.826", "H -2.788 1.452 -1.335", "H 2.185 0.610 -2.948", "H 3.204 -1.328 -2.001", "H 1.060 -1.475 -2.996", "H -2.234 1.761 2.107", "H 0.787 3.167 0.916", "H 1.378 3.268 2.340", "H -0.709 1.978 2.310", "H 1.569 1.127 1.465", "H 1.872 0.044 0.332", "H -0.953 -0.018 1.916"], "the products' complex": ["O -1.008 -1.735 -0.753", "Ge 0.457 -0.979 -1.501", "Si -0.367 0.783 -2.916", "Si 2.291 -0.898 0.062", "Ge 0.755 2.876 0.483", "F 0.974 -2.266 -2.686", "O -0.298 -2.760 1.654", "O -1.004 -0.333 2.727", "O -2.629 0.103 0.530", "H -2.106 -0.531 -0.019", "H -1.254 0.164 -3.932", "H -1.127 1.748 -2.087", "H 0.781 1.453 -3.572", "H 1.846 -0.206 1.294", "H 3.410 -0.159 -0.570", "H 2.703 -2.291 0.361", "H 1.698 3.118 1.675", "H 1.532 2.152 -0.634", "H 0.238 4.221 -0.055", "H -2.417 0.975 0.162", "H -0.873 -3.448 2.022", "H -0.780 -2.229 0.080", "H -1.613 -0.088 1.987", "H -0.247 0.264 2.622", "H -0.535 -1.932 2.144", "H -0.426 1.999 0.922"], "saddle 2": ["O -0.052 0.247 1.518", "Ge 0.727 -1.073 0.492", "Si 0.450 -3.163 1.658", "Si 0.539 -0.712 -1.883", "Ge -2.840 -0.653 -0.218", "F 2.449 -0.566 0.858", "O -1.442 2.577 -0.788", "O 0.611 2.582 0.762", "O 2.878 1.947 -0.290", "H 3.637 2.458 0.032", "H -0.994 -3.366 1.918", "H 0.987 -4.259 0.818", "H 1.204 -3.061 2.931", "H -0.532 -1.580 -2.420", "H 0.264 0.717 -2.149", "H 1.844 -1.097 -2.479", "H -4.161 -0.673 0.673", "H -2.707 -2.233 -0.363", "H -3.575 -0.428 -1.613", "H 0.390 1.659 1.173", "H -1.249 2.566 -1.739", "H -1.770 1.667 -0.591", "H -0.131 2.688 0.065", "H 1.508 2.439 0.291", "H 2.963 1.063 0.123", "H -0.999 0.254 1.226"], "intermediate 1": ["O -0.074 0.238 1.551", "Ge 0.078 1.324 0.061", "Si 0.218 0.221 -2.072", "Si -0.756 3.528 0.519", "Ge -3.245 -0.055 0.023", "F 1.923 1.514 0.381", "O -0.567 -3.204 -0.034", "O 1.210 -1.927 1.342", "O 3.245 -0.865 0.169", "H 2.904 0.057 0.187", "H 0.405 -1.233 -1.872", "H -1.013 0.494 -2.848", "H 1.395 0.777 -2.789", "H -1.647 3.444 1.701", "H 0.367 4.461 0.791", "H -1.518 3.981 -0.669", "H -2.068 1.077 -0.160", "H -2.303 -1.195 -0.627", "H -2.723 -0.389 1.517", "H 3.383 -1.072 -0.769", "H -1.231 -2.502 -0.209", "H 0.683 -1.041 1.491", "H -1.015 -0.018 1.667", "H 0.594 -2.486 0.749", "H 2.034 -1.636 0.813", "H -0.276 -3.490 -0.915"], "saddle 3": ["O 0.198 -1.011 -0.640", "Ge -1.007 -1.129 0.754", "Si -0.489 -3.208 1.847", "Si -3.111 -0.211 0.016", "Ge -0.639 1.435 -2.524", "F -0.325 0.138 1.881", "O 3.081 1.563 0.039", "O 2.575 -0.970 -0.209", "O 0.634 2.507 0.747", "H -0.040 -0.247 -1.314", "H -1.220 -3.248 3.134", "H 0.977 -3.232 2.061", "H -0.918 -4.310 0.956", "H -3.455 -0.824 -1.286", "H -2.964 1.258 -0.083", "H -4.118 -0.569 1.044", "H -0.621 2.832 -1.743", "H 0.229 1.932 -3.761", "H -2.063 1.654 -3.196", "H 0.153 2.588 -0.100", "H 3.714 1.797 0.735", "H 2.826 0.006 -0.069", "H 0.240 1.722 1.176", "H 1.367 -1.003 -0.414", "H 2.758 -1.430 0.628", "H 2.215 1.962 0.321"]}, "run_times": ["search by a learned potential (OrbMol-v2) plus a model of solvation (26 atoms): 562 s on 32 vCPUs (AMD EPYC).", "convergence of saddles, with the descents to their ends, by B3LYP-D4 in C-PCM water, in PySCF, 13 runs (26 atoms): 128 to 1,271 s each on 8 vCPUs (AMD EPYC, Intel Xeon).", "relaxation of the lowest candidates by B3LYP-D4 in C-PCM water, in PySCF, 4 runs (15 to 26 atoms): 137 to 626 s each on 8 vCPUs (AMD EPYC, Intel Xeon).", "vibrations by B3LYP-D4 in C-PCM water, in PySCF, 7 runs (15 to 26 atoms): 187 to 1,266 s each on 16 vCPUs (AMD EPYC).", "search by a learned potential (OrbMol-v2) plus a model of solvation, 3 runs (11 to 15 atoms): 20 to 238 s each on 16 vCPUs (AMD EPYC).", "relaxation of the lowest candidates by B3LYP-D4 in C-PCM water, in PySCF, 4 runs (2 to 12 atoms): 12 to 117 s each on 4 vCPUs (AMD EPYC).", "vibrations by B3LYP-D4 in C-PCM water, in PySCF, 4 runs (2 to 12 atoms): 7 to 341 s each on 4 vCPUs (AMD EPYC).", "search by a learned potential (OrbMol-v2) plus a model of solvation, 2 runs (2 to 5 atoms): 11 to 15 s each on 4 vCPUs (AMD EPYC).", "def2-TZVPD single points in PySCF, in four functionals in SMD water, and in ωB97M-V also in C-PCM and a vacuum, 11 runs (2 to 26 atoms): 11 to 1,111 s each on 4 vCPUs (AMD EPYC, Intel Xeon)."]}